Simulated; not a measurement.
{"material": "amorphous SiO₂/largely crystalline HfO₂ with an oxide layer of 50% Tm and 50% Y", "family": "dipole layers between amorphous silica and largely crystalline hafnia", "design": {"dopant": "Y", "codopant": "Tm", "share": 50}, "added_cations_1e14_per_cm2": {"Tm": 3.63, "Y": 3.63}, "method": "Learned potentials made this structure. NEP89 quenched the two films, and PET-MAD relaxed them, and then, with every mass set to 25 u, melted the middle of the stack at 5000 K, held it at 3200 K for 4.5 ps, cooled it to 1400 K in 9 ps and then to 100 K, and relaxed it. r²SCAN in our DFT code at 500 eV (PAW, Γ point, dipole correction) then relaxed it for up to 12 steps, towards 0.12 eV/Å. Atoms tagged 0 stayed where the potentials put them, and those tagged 2 moved as one body. The undoped stacks' and crystalline oxides' values were calculated beforehand in our DFT code, with the same PAW files. A threshold shift is the vacuum step of a blank, which is the same stack with a layer of HfO₂, less this stack's. The learned potential is poor for open 4f shells, so it melted Lu in place of Tm, and only the DFT relaxation tells the two apart. There Tm is trivalent, with its 4f electrons held in the core, so their levels are left out of the gap.", "check_against_measurements": "This method missed its check: for six elements, differences between mean shifts were 0.32 V off, where 0.25 was allowed and predicting no change gives 0.44. That supports a large change's direction, and not its size. The other quantities are unchecked. No measured shift was compared for Tm. Measured with Y alone, in other stacks: −0.14 V for 0.1 nm of its oxide, and −0.22 V for 0.7 nm (Zheng et al., IEEE Transactions on Electron Devices, 2022).", "limits": "There is no silicon channel, gate metal or fixed charge, and the layer was put at the interface by hand. The potentials have no explicit long-range electrostatics. PET-MAD's energies favour large dipoles more than r²SCAN's do, so it probably exaggerates differences between layers. The slab's free faces can set its gap. The melt's height is fixed by an assumed volume for each oxide, which the added thickness mostly repeats.", "note": "This is one small glass. Its step scatters from glass to glass by 0.6 to 1.2 V, depending on the layer, so only the mean of many is a prediction. A state's shares are as our DFT code divides it among the atoms, and another division would give other shares.", "caution": "Some of these results are doubtful; see the notes after them.", "zero_of_the_shifts": "The blank only adds HfO₂ to HfO₂, which should shift nothing, yet its vacuum step lies 0.26 ± 0.05 V from that of the stack with no layer, for an unknown cause. So the zero of these shifts is unsure by about that much, and those from the blank were mostly more negative than the measured ones.", "threshold_shift_of_all_cells_V": {"mean": -0.305, "standard_error": 0.077, "cells": 127, "mean_from_the_stack_with_no_layer": -0.043}, "r2SCAN": {"vacuum_step_hafnia_less_silica_eV": -2.051, "slab_gap_eV": 4.021, "highest_filled_state_shares": {"O": 0.95, "Si": 0.03, "Hf": 0.0, "Tm": 0.01, "Y": 0.0}, "lowest_empty_state_shares": {"O": 0.39, "Si": 0.0, "Hf": 0.61, "Tm": 0.0, "Y": 0.0}, "threshold_shift_V": 0.156, "largest_force_left_eV_per_angstrom": 0.08, "dopants": {"Tm": {"effective_coordination_number": 4.76, "oxygen_bond_angstrom": 2.196, "share_of_its_oxygens_on_Si": 0.65, "share_of_its_oxygens_on_Hf": 0.18}, "Y": {"effective_coordination_number": 5.15, "oxygen_bond_angstrom": 2.265, "share_of_its_oxygens_on_Si": 0.56, "share_of_its_oxygens_on_Hf": 0.33}}, "Si_O_Si_bridges": 39, "oxygens_on_one_Si": 18, "O_O_bonds": 0}, "structure_from_the_learned_potentials": {"cell_angstrom": [10.5, 10.5, 29.0], "elements": "O O O O Si Si O Si Si Si Si O O Si O O O O Si O O O Si O O O Si Si O Si Si Si Si O O O O Si O O O Si O Si O O O O Si O O O O O O Si Si O Si O O O O O Si O O O O Si O O Hf O O O O O O O O O O O O O O Hf O Hf O Hf O O Hf O O O O O Hf Hf O Hf O O O O O Hf O Hf Hf Hf O Hf O Hf O Hf O O O O O O Hf Hf Hf O Hf O O O Hf Hf Hf O O O O Hf Hf O Tm Y Y Tm O O O O Tm Tm O Y Y O O O O O O O", "tags": "11100110101111110100100100100100010101110111101110000011010011101010010111211112112221122211221212112121222222211222121212121112221211212112111211111111111111111111", "positions_angstrom": [[7.32, 1.474, 12.646], [7.943, 4.049, 12.475], [4.848, 7.379, 10.93], [1.158, 9.436, 7.156], [10.282, 9.322, 7.962], [6.934, 4.096, 11.106], [2.898, 1.769, 12.157], [3.871, 9.848, 6.47], [7.545, 10.378, 12.349], [7.702, 5.45, 6.421], [3.544, 0.358, 9.253], [6.248, 9.637, 11.724], [1.157, 5.904, 10.967], [6.624, 9.195, 14.798], [6.171, 2.056, 16.682], [4.617, 2.257, 14.193], [6.388, 6.367, 6.222], [0.433, 0.915, 11.454], [8.786, 3.986, 8.814], [4.925, 8.612, 6.3], [10.24, 4.503, 9.21], [4.45, 1.598, 8.791], [5.206, 7.167, 6.983], [8.693, 10.196, 11.266], [5.641, 7.363, 8.548], [8.546, 9.056, 5.382], [5.204, 5.444, 16.493], [4.771, 2.083, 7.278], [7.656, 3.997, 5.687], [1.214, 4.758, 9.862], [1.164, 9.407, 5.544], [3.706, 4.853, 7.878], [9.131, 0.048, 5.785], [4.713, 5.078, 9.182], [3.899, 6.18, 6.942], [7.911, 3.415, 10.02], [9.299, 10.493, 7.414], [5.64, 2.754, 15.348], [5.956, 7.952, 18.677], [5.268, 5.335, 13.316], [9.624, 7.906, 7.501], [10.285, 9.931, 11.092], [1.837, 7.857, 14.271], [8.015, 2.685, 13.471], [4.129, 10.007, 10.456], [0.422, 7.996, 5.136], [2.142, 1.005, 9.648], [6.76, 5.692, 10.66], [5.519, 6.357, 9.82], [3.931, 3.467, 7.046], [6.352, 2.299, 7.146], [4.395, 0.877, 6.235], [0.125, 0.099, 5.078], [2.744, 9.601, 5.285], [0.267, 8.752, 12.039], [1.739, 1.774, 11.019], [9.46, 7.758, 5.866], [6.184, 7.718, 14.251], [7.792, 2.586, 6.492], [8.871, 6.288, 5.645], [5.551, 3.385, 11.328], [6.989, 3.332, 14.61], [5.366, 10.176, 14.802], [8.246, 1.367, 5.503], [1.528, 9.185, 15.134], [8.867, 2.793, 7.703], [5.273, 5.115, 18.075], [2.251, 5.004, 8.577], [7.91, 5.144, 8.027], [4.826, 8.942, 11.414], [3.472, 9.816, 8.058], [0.006, 9.493, 9.533], [1.664, 2.528, 18.362], [3.978, 6.347, 16.017], [1.416, 9.485, 23.919], [3.44, 9.504, 20.147], [1.62, 3.363, 10.663], [7.946, 4.167, 18.419], [2.973, 7.624, 18.443], [6.658, 5.987, 23.922], [2.534, 5.124, 13.657], [2.874, 4.303, 18.15], [1.73, 7.735, 22.102], [9.474, 9.49, 23.869], [9.47, 5.994, 23.876], [8.476, 7.523, 18.156], [0.341, 4.177, 18.256], [5.511, 0.738, 23.49], [4.261, 4.245, 21.909], [8.103, 5.991, 22.4], [8.45, 0.727, 18.1], [4.36, 7.565, 19.845], [4.26, 0.738, 21.904], [6.986, 4.24, 22.106], [7.033, 6.058, 18.72], [6.985, 0.739, 22.106], [3.038, 5.938, 20.261], [4.216, 5.997, 23.867], [8.35, 6.004, 20.271], [1.538, 2.652, 16.274], [5.514, 4.239, 23.494], [4.337, 0.933, 19.797], [6.984, 7.739, 22.108], [4.284, 4.336, 19.755], [1.734, 0.738, 22.102], [9.513, 0.739, 21.916], [9.472, 2.489, 23.871], [6.659, 9.489, 23.922], [1.731, 4.241, 22.096], [2.848, 9.487, 22.386], [4.217, 9.49, 23.859], [9.793, 0.694, 19.722], [1.962, 9.488, 18.406], [0.268, 0.737, 23.497], [9.512, 4.241, 21.917], [5.51, 7.738, 23.494], [0.344, 2.401, 19.968], [0.269, 4.238, 23.498], [9.395, 6.511, 14.155], [0.266, 7.736, 23.5], [0.5, 9.535, 20.004], [1.415, 5.984, 23.92], [0.539, 0.713, 17.96], [1.415, 2.491, 23.913], [5.641, 5.927, 20.25], [3.06, 2.603, 20.22], [7.095, 2.24, 18.462], [2.851, 5.989, 22.389], [8.101, 9.489, 22.398], [4.218, 2.49, 23.858], [9.589, 4.169, 19.776], [6.659, 2.489, 23.918], [8.372, 9.427, 20.098], [10.445, 9.304, 15.561], [8.103, 2.489, 22.396], [9.791, 7.79, 19.8], [2.85, 2.49, 22.384], [5.528, 2.698, 19.624], [8.332, 2.364, 20.22], [9.513, 7.736, 21.916], [0.302, 6.014, 19.964], [1.596, 6.02, 18.419], [7.314, 9.412, 18.211], [4.26, 7.737, 21.906], [3.981, 3.729, 12.641], [9.774, 7.342, 16.173], [3.999, 6.988, 13.891], [3.714, 0.38, 13.661], [3.04, 0.854, 18.328], [7.837, 9.707, 13.793], [3.905, 8.929, 12.73], [6.002, 0.287, 18.894], [0.577, 6.865, 12.778], [2.381, 4.568, 15.69], [1.028, 5.973, 16.467], [7.26, 5.8, 14.03], [0.103, 1.16, 15.608], [6.76, 5.869, 16.285], [7.387, 9.088, 16.25], [2.398, 9.295, 16.48], [4.72, 4.018, 15.846], [9.362, 2.29, 14.217], [0.498, 7.887, 18.13], [1.756, 0.146, 14.412]]}, "structure_after_r2SCAN": {"cell_angstrom": [10.5, 10.5, 29.0], "elements": "O O O O Si Si O Si Si Si Si O O Si O O O O Si O O O Si O O O Si Si O Si Si Si Si O O O O Si O O O Si O Si O O O O Si O O O O O O Si Si O Si O O O O O Si O O O O Si O O Hf O O O O O O O O O O O O O O Hf O Hf O Hf O O Hf O O O O O Hf Hf O Hf O O O O O Hf O Hf Hf Hf O Hf O Hf O Hf O O O O O O Hf Hf Hf O Hf O O O Hf Hf Hf O O O O Hf Hf O Tm Y Y Tm O O O O Tm Tm O Y Y O O O O O O O", "tags": "11100110101111110100100100100100010101110111101110000011010011101010010111211112112221122211221212112121222222211222121212121112221211212112111211111111111111111111", "positions_angstrom": [[7.149, 1.386, 12.637], [7.778, 3.98, 12.507], [4.743, 7.334, 10.895], [1.158, 9.436, 7.156], [10.282, 9.322, 7.962], [6.848, 4.07, 11.087], [2.788, 1.676, 12.142], [3.871, 9.848, 6.47], [7.437, 10.285, 12.415], [7.702, 5.45, 6.421], [3.551, 0.35, 9.254], [6.202, 9.459, 11.784], [1.167, 5.84, 10.979], [6.417, 9.109, 14.845], [5.892, 1.952, 16.668], [4.426, 2.189, 14.136], [6.388, 6.367, 6.222], [0.358, 0.85, 11.424], [8.786, 3.986, 8.814], [4.925, 8.612, 6.3], [10.239, 4.489, 9.209], [4.45, 1.598, 8.791], [5.206, 7.167, 6.983], [8.638, 10.095, 11.391], [5.641, 7.363, 8.548], [8.546, 9.056, 5.382], [4.896, 5.337, 16.502], [4.771, 2.083, 7.278], [7.656, 3.997, 5.687], [1.216, 4.723, 9.848], [1.164, 9.407, 5.544], [3.706, 4.853, 7.878], [9.131, 0.048, 5.785], [4.723, 5.059, 9.162], [3.899, 6.18, 6.942], [7.894, 3.441, 10.031], [9.299, 10.493, 7.414], [5.401, 2.674, 15.327], [5.559, 7.841, 18.731], [5.05, 5.256, 13.337], [9.624, 7.906, 7.501], [10.219, 9.846, 11.116], [1.675, 7.785, 14.294], [7.808, 2.606, 13.475], [4.158, 10.024, 10.469], [0.422, 7.996, 5.136], [2.114, 0.942, 9.62], [6.702, 5.683, 10.694], [5.488, 6.349, 9.811], [3.931, 3.467, 7.046], [6.352, 2.299, 7.146], [4.395, 0.877, 6.235], [0.125, 0.099, 5.078], [2.744, 9.601, 5.285], [0.22, 8.644, 12.031], [1.664, 1.699, 10.976], [9.46, 7.758, 5.866], [6.014, 7.634, 14.271], [7.792, 2.586, 6.492], [8.871, 6.288, 5.645], [5.452, 3.372, 11.3], [6.776, 3.241, 14.622], [5.136, 10.059, 14.858], [8.246, 1.367, 5.503], [1.288, 9.084, 15.161], [8.867, 2.793, 7.703], [4.875, 5.026, 18.091], [2.251, 5.004, 8.577], [7.91, 5.144, 8.027], [4.744, 8.882, 11.416], [3.472, 9.816, 8.058], [-0.066, 9.461, 9.547], [1.272, 2.416, 18.388], [3.682, 6.238, 16.0], [0.984, 9.356, 23.951], [3.024, 9.378, 20.174], [1.606, 3.304, 10.636], [7.549, 4.039, 18.472], [2.581, 7.486, 18.475], [6.226, 5.857, 23.954], [2.292, 5.076, 13.648], [2.488, 4.186, 18.161], [1.298, 7.605, 22.134], [9.041, 9.36, 23.901], [9.038, 5.864, 23.908], [8.09, 7.396, 18.213], [-0.057, 4.071, 18.299], [5.079, 0.608, 23.522], [3.828, 4.115, 21.941], [7.67, 5.861, 22.432], [8.049, 0.598, 18.162], [3.953, 7.434, 19.872], [3.828, 0.608, 21.936], [6.554, 4.11, 22.138], [6.64, 5.942, 18.751], [6.553, 0.609, 22.138], [2.613, 5.802, 20.291], [3.784, 5.868, 23.899], [7.928, 5.881, 20.318], [1.206, 2.56, 16.31], [5.082, 4.109, 23.526], [3.928, 0.817, 19.827], [6.552, 7.609, 22.14], [3.878, 4.219, 19.768], [1.301, 0.608, 22.134], [9.08, 0.609, 21.948], [9.04, 2.359, 23.903], [6.227, 9.359, 23.954], [1.299, 4.111, 22.128], [2.416, 9.357, 22.418], [3.785, 9.36, 23.891], [9.391, 0.575, 19.758], [1.573, 9.367, 18.448], [-0.164, 0.607, 23.529], [9.08, 4.111, 21.949], [5.078, 7.608, 23.526], [-0.069, 2.284, 19.994], [-0.164, 4.108, 23.53], [9.17, 6.429, 14.175], [-0.166, 7.606, 23.532], [0.089, 9.419, 20.045], [0.982, 5.854, 23.952], [0.148, 0.596, 17.987], [0.983, 2.361, 23.945], [5.224, 5.794, 20.283], [2.64, 2.487, 20.251], [6.696, 2.108, 18.5], [2.419, 5.859, 22.421], [7.668, 9.359, 22.43], [3.786, 2.36, 23.89], [9.178, 4.047, 19.809], [6.227, 2.359, 23.95], [7.952, 9.297, 20.146], [10.198, 9.18, 15.544], [7.67, 2.359, 22.428], [9.386, 7.667, 19.841], [2.418, 2.36, 22.416], [5.1, 2.577, 19.622], [7.912, 2.235, 20.266], [9.081, 7.606, 21.948], [-0.115, 5.894, 20.006], [1.192, 5.894, 18.457], [6.916, 9.288, 18.266], [3.828, 7.607, 21.938], [3.782, 3.692, 12.547], [9.436, 7.268, 16.201], [3.815, 6.931, 13.894], [3.512, 0.284, 13.677], [2.646, 0.741, 18.363], [7.655, 9.692, 13.91], [3.772, 8.858, 12.697], [5.594, 0.176, 18.923], [0.449, 6.719, 12.812], [2.077, 4.492, 15.686], [0.691, 5.869, 16.489], [7.042, 5.699, 14.055], [-0.17, 1.04, 15.601], [6.453, 5.756, 16.33], [7.14, 8.956, 16.312], [2.085, 9.19, 16.552], [4.448, 3.909, 15.84], [9.16, 2.226, 14.218], [0.11, 7.771, 18.174], [1.542, 0.05, 14.459]]}, "notes_on_the_results": {"known_limit": "Where our DFT code holds a lanthanide's 4f shell in the core, it uses pslibrary's PAW files with an added f projector. That projector was set by agreement with VASP, so a repeat in VASP isn't wholly independent. "}, "run_times": ["melt and quench of 2 cells with the learned potential PET-MAD, 64 runs (164 atoms): 2,358 to 5,002 s each on 4 vCPUs (AMD EPYC, Intel Xeon).", "r²SCAN relaxation in our DFT code, 128 runs (164 atoms): 153 to 1,364 s each on 16 vCPUs (AMD EPYC, Intel Xeon).", "HSE06 single point in our DFT code, 4 runs (164 atoms): 832 to 1,126 s each on 16 vCPUs (AMD EPYC, Intel Xeon)."]}